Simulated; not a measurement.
{"formula": "MnPt3Al2", "space_group": "Imma", "property": "orbital make-up of the electronic states", "method": {"name": "r²SCAN, with Löwdin's projections of the states", "program": "our DFT code", "known_error": "In our tests on 61 crystals, our DFT code and VASP agreed within 0.05 eV on a centre and 1 point on a share nine times in ten, but another choice of orbitals often changes a share by 10 to 60% of itself, and typically moves a centre by 0.1 eV, or by 0.3 for an early metal's d and 0.7 for a metal's p."}, "notes": ["Our DFT code projects the states on free atoms' orbitals, made orthogonal by Löwdin's method, and our own script averages over energy, so counts and shares are approximate.", "A shell's centre is the mean energy of the middle 80% of its filled states, over all its element's atoms, and its marks are the means around their 10% and 90% points. Its count includes its share of the bonds, so a formally empty shell has one too.", "Energies are from the Fermi level, and states are counted down to −12 eV, or −17 for Al 3p. A shell may have gaps between its marks, so its centre is a mean and needn't be a level. Weight in a distant band can pull a mark far out, and the centre too.", "Densities of states are of both spins, and are converged to about 5%, except beside narrow peaks and in dips. Those at the Fermi level are averaged over about 0.1 eV, so beside a steep edge they take in its tail.", "The rest of the states lies in shells that aren't named, such as most elements' outer s, or in no orbital, as between the atoms. Most metals' empty p shells aren't projected on, so their neighbours' counts and shares take in part of that weight.", "These states are calculated without spin–orbit coupling, which would split Pt 5d.", "The remaining notes are on the crystal's structure and ground state.", "r²SCAN can give a metal moments that are too large, or that the real one lacks, and can choose the wrong order."], "structure": {"cell": {"a": 4.062, "b": 7.079, "c": 12.057}, "sites": [["Mn", "4e", 0, 0.25, 0.1743], ["Pt", "4a", 0, 0, 0], ["Pt", "8h", 0, 0.0238, 0.6643], ["Al", "4e", 0, 0.25, 0.4873], ["Al", "4e", 0, 0.25, 0.8378]], "relaxed_in": "r²SCAN", "starting_structure": "a calculated one from the Alexandria database"}, "values": {"filled_shells": {"Mn 3d": {"electrons_per_atom": 5.5, "centre_eV": -3.67, "lower_mark_eV": -5.7, "upper_mark_eV": -1.8}, "Pt 5d": {"electrons_per_atom": 9.1, "centre_eV": -4.51, "lower_mark_eV": -6.7, "upper_mark_eV": -2.4}, "Al 3p": {"electrons_per_atom": 2.3, "centre_eV": -5.21, "lower_mark_eV": -9.0, "upper_mark_eV": -1.2}}, "states_at_the_fermi_level_per_eV_per_atom": 0.3, "mean_states_per_eV_per_atom_in_ranges_from_the_fermi_level": {"−1.5 to 0 eV": 0.25, "−0.3 to 0 eV": 0.26, "0 to 0.3 eV": 0.46, "0 to 1.5 eV": 0.5}, "shares_at_the_fermi_level_percent": {"Pt 5d": 41, "Al 3p": 27, "Mn 3d": 14, "the rest": 18}, "states_at_the_fermi_level_per_eV_per_atom_of_its_element": {"Mn 3d": 0.26, "Pt 5d": 0.24, "Al 3p": 0.25}}, "ground_state": {"method": "r²SCAN", "program": "our DFT code", "energy_above_hull_meV_per_atom": 38, "magnetic_order": "antiferromagnetic"}, "notes_on_the_results": {"notes": ["Within 1.5 eV of the Fermi level the density of states, per eV and atom and averaged over about 0.1 eV, is highest (0.68) at +1.40 eV. Within 1.5 eV of the Fermi level it is lowest (0.21) at −0.40 eV."]}, "run_times": {"this_property": ["Our DFT code, r²SCAN single point with density of states (12 atoms, 9×9×9 k-mesh, 17×17×17 k-mesh for the density of states, spin-polarised): 7.4 min on 16 vCPUs (Intel Xeon)."]}}